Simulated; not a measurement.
{"formula": "Na2Ge2S5", "space_group": "Cmcm", "property": "spin–orbit splittings at the band edges", "method": {"name": "r²SCAN with spin–orbit coupling", "program": "dft", "known_error": "In our tests on 11 semiconductors with no atom heavier than tellurium, r²SCAN's split-off energies were typically 5% under the measured ones (in Carrier and Wei, arXiv:cond-mat/0403409), while its gaps are usually too narrow, and its spin splittings have had only one test against measurement (Sakano et al., arXiv:1205.3005)."}, "notes": ["The bands, and so the gap, were made self-consistent with spin–orbit coupling, with no atom moved.", "The crystal has an inversion, which with time reversal keeps every level twofold, so no band's spins are split.", "Coordinates of k are in the reciprocal axes of the conventional cell.", "The remaining notes are on the crystal's structure and ground state.", "A real form can lie above another if it is made at high pressure or temperature. DFT can also misrank two forms, as r²SCAN puts rutile above anatase, and hcp Co above bcc.", "The gap in r²SCAN is typically 20 to 30% too narrow, by our tests."], "caution": "The crystal's structure or ground state is in some doubt; see the notes after the results.", "structure": {"cell": {"a": 12.898, "b": 12.924, "c": 10.589}, "sites": [["Na", "8e", 0.1486, 0, 0], ["Na", "8g", 0.1635, 0.2524, 0.25], ["Ge", "8f", 0, 0.2554, 0.5807], ["Ge", "8g", 0.1384, 0.546, 0.25], ["S", "4c", 0, 0.4436, 0.25], ["S", "4c", 0, 0.8462, 0.25], ["S", "8f", 0, 0.1571, 0.0829], ["S", "8g", 0.2255, 0.9522, 0.25], ["S", "16h", 0.1446, 0.3524, 0.5779]], "relaxed_in": "r²SCAN", "starting_structure": "a measured one from the Crystallography Open Database"}, "values": {"r²SCAN_gap_without_the_coupling_eV": 3.08, "r²SCAN_gap_with_the_coupling_eV": 3.07, "valence_top_at": "near k = (0, 0.58, 0)", "conduction_bottom_at": "zone-boundary point k = (0, 1, 0)", "valence_spin_splitting_meV": 0, "valence_spin_splitting_coefficient_α_eV_Å": 0, "conduction_spin_splitting_meV": 0, "conduction_spin_splitting_coefficient_α_eV_Å": 0}, "ground_state": {"method": "r²SCAN", "program": "dft", "energy_above_hull_meV_per_atom": 7, "magnetic_order": "none"}, "notes_on_the_results": {"notes": ["Without the coupling, neither edge is a threefold level that lies clear of the other bands, so no split-off energy is given.", "The remaining notes are on the crystal's structure and ground state.", "The crystal lies 7 meV per atom above another structure of this formula, one built by analogy with a form of Na₂Ge₂Se₅, in space group Pna2_1."]}, "run_times": {"this_property": ["r²SCAN+SOC single point with band energies (36 atoms, 16 k-points, with a search for the band edges over many further k-points): 41 s on 16 vCPUs (AMD EPYC)."]}}